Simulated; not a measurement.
{"material": "amorphous Sc₀.₇Sr₀.₃O₁.₃₅ on GaN", "family": "amorphous insulators on GaN and silicon carbide", "design": {"channel": "GaN", "host": "Sc", "guest": "Sr", "share": 0.3, "nitrogen": 0}, "what": "one cell of amorphous Sc₀.₇Sr₀.₃O₁.₃₅", "formula": "Sc30Sr13O58", "method": "Quenched from the melt with the learned potential PET-MAD, which also gave the vibrations, and relaxed with its cell in r²SCAN (our DFT code). The gap with vibrations is from one snapshot, so its difference from the gap at rest is noisy. A gap is at Γ. It passes over one filled level for every 20 anions, and up to as many empty ones that are spread over fewer than ten atoms. Our DFT code is version 0.2.0, and VASP is version 6.6.1, in our patched build r10. PET-MAD gives forces in two ways, as the gradient of its energy and by a quicker direct prediction, which needn't agree with it. This cell was quenched with the gradient, and the glasses in the method's own check against measurements with the direct forces. The optical permittivity is from r²SCAN in VASP.", "check_against_measurements": {"summary": "Barriers for holes were compared with 18 photoemission values from three groups, mostly of simple oxides on GaN. A change of insulator within one group's values was 0.63 eV off, against 1.03 eV for predicting no change, but among the metal oxides alone it was hardly better than predicting no change. Barriers for electrons failed the same check (1.6 eV off, no better than no change), and oxynitrides, the interface's own dipole and the other properties are unchecked.", "properties": {"barrier for holes": {"bar": "missed, with an error in a change of 0.63 eV, where 0.5 was allowed and predicting no change gives 1.03", "least_change_taken_as_resolved": "0.65 eV"}}, "failed": {"barrier for electrons": "an error in a change of 1.63 eV, against a bar of 0.50 and 1.60 for predicting no change"}}, "known_limit": "Against 12 measured cases on GaN and SiC, ten of this method's conduction edges were within about 0.8 eV, as often high as low. MgO's was about 3 eV too low, and that of an oxide of Al and Ti 1.5 eV too high. So a change in the barrier for electrons between insulators was no better than predicting none.", "caveats": ["By our own rule, a cell is partly crystallised if its cations' strongest Bragg peak is over half a perfect crystal's. Glassy ones have 0.15 to 0.4 of it, and some lie between.", "The hybrid's gaps of these glasses can miss those of real films by about 2 eV either way. Silica's is 9.9 eV against a measured 8.9 (Afanas'ev and Stesmans, 2000), and MgO's barriers on GaN are 2.3 eV for holes and 0.1 for electrons, against a measured 1.2 and 2.8 (Supardan and colleagues, 2019)."], "quench_ps": 13.8, "partly_crystallised": false, "density_g_cm3": 3.878, "optical_permittivity_zz": 3.681, "gap_ev": {"r2scan": 4.153, "hse06": 5.131, "dielectric_dependent_pbe0": 6.058, "dielectric_dependent_pbe0_with_vibrations": 5.907}, "cations": {"Sc": {"anions_around": 5.2, "median_bond_angstrom": 2.079}, "Sr": {"anions_around": 6.231, "median_bond_angstrom": 2.546}}, "largest_force_left_ev_angstrom": 0.055, "structure_from_learned_potential": {"lattice_angstrom": [[11.377, 0.0, 0.0], [0.0, 11.377, 0.0], [0.0, 0.0, 11.377]], "sites_fractional": [["Sc", 0.273, 0.0215, 0.8558], ["Sc", 0.7734, 0.9915, 0.6144], ["O", 0.1951, 0.7656, 0.4268], ["Sr", 0.6596, 0.0378, 0.338], ["Sc", 0.3216, 0.3932, 0.6125], ["O", 0.7129, 0.2634, 0.7963], ["O", 0.8716, 0.6315, 0.4607], ["Sc", 0.1616, 0.6966, 0.2646], ["O", 0.8783, 0.1023, 0.2468], ["O", 0.0758, 0.2946, 0.3485], ["Sc", 0.6903, 0.6082, 0.1376], ["O", 0.8761, 0.062, 0.7598], ["O", 0.8322, 0.6497, 0.0371], ["Sr", 0.7161, 0.7407, 0.8794], ["Sc", 0.1427, 0.3919, 0.9412], ["Sc", 0.9677, 0.9498, 0.3221], ["Sr", 0.6019, 0.0952, 0.871], ["Sr", 0.4001, 0.109, 0.6177], ["O", 0.1358, 0.0604, 0.7411], ["O", 0.0345, 0.5298, 0.9104], ["Sc", 0.8717, 0.2197, 0.8544], ["O", 0.0612, 0.8593, 0.1987], ["O", 0.465, 0.2981, 0.5398], ["O", 0.0663, 0.3767, 0.1067], ["O", 0.2183, 0.2422, 0.5695], ["Sr", 0.6908, 0.2808, 0.5881], ["O", 0.017, 0.8267, 0.7283], ["O", 0.6508, 0.5171, 0.5245], ["Sc", 0.9201, 0.2008, 0.3936], ["O", 0.4999, 0.4243, 0.7939], ["Sc", 0.2053, 0.9248, 0.105], ["Sc", 0.9326, 0.4987, 0.0862], ["O", 0.3016, 0.0153, 0.4534], ["Sc", 0.9813, 0.7591, 0.0666], ["Sc", 0.6535, 0.3997, 0.8989], ["O", 0.3633, 0.9422, 0.0047], ["O", 0.8863, 0.8872, 0.9726], ["O", 0.4297, 0.7505, 0.4573], ["O", 0.379, 0.1563, 0.834], ["Sc", 0.1172, 0.2356, 0.7208], ["Sc", 0.1812, 0.3891, 0.2413], ["O", 0.6135, 0.481, 0.0531], ["O", 0.049, 0.0708, 0.4245], ["O", 0.2125, 0.4958, 0.5268], ["Sc", 0.5707, 0.5489, 0.6908], ["Sr", 0.136, 0.9259, 0.5726], ["O", 0.1252, 0.7627, 0.9593], ["O", 0.6133, 0.0489, 0.6581], ["O", 0.8046, 0.4765, 0.2106], ["Sr", 0.4103, 0.1492, 0.1453], ["Sc", 0.4932, 0.8731, 0.1101], ["O", 0.6812, 0.8814, 0.4727], ["Sc", 0.2821, 0.6524, 0.5448], ["Sc", 0.3983, 0.32, 0.8917], ["O", 0.2405, 0.3633, 0.7801], ["O", 0.0263, 0.6239, 0.1731], ["Sc", 0.8002, 0.986, 0.0886], ["O", 0.5382, 0.6992, 0.7664], ["O", 0.4753, 0.9543, 0.262], ["Sc", 0.0886, 0.6786, 0.8043], ["O", 0.2098, 0.0681, 0.2084], ["O", 0.233, 0.6831, 0.711], ["O", 0.3003, 0.3825, 0.0276], ["O", 0.4973, 0.4834, 0.3069], ["O", 0.7259, 0.5285, 0.7879], ["O", 0.8394, 0.3544, 0.4387], ["O", 0.6308, 0.9731, 0.0552], ["Sc", 0.8968, 0.4753, 0.8017], ["Sr", 0.0132, 0.4551, 0.5267], ["Sc", 0.201, 0.1552, 0.3862], ["Sr", 0.0374, 0.1641, 0.0976], ["O", 0.5515, 0.7158, 0.0677], ["O", 0.798, 0.1178, 0.4922], ["O", 0.8294, 0.1385, 0.0071], ["Sr", 0.7104, 0.2949, 0.1383], ["O", 0.2444, 0.5454, 0.261], ["O", 0.3017, 0.7925, 0.1967], ["O", 0.0582, 0.2449, 0.8966], ["O", 0.9663, 0.598, 0.6933], ["O", 0.1242, 0.0073, 0.97], ["Sc", 0.7804, 0.7776, 0.3832], ["Sc", 0.8997, 0.7421, 0.6124], ["Sc", 0.3492, 0.8736, 0.3582], ["Sr", 0.5354, 0.8483, 0.622], ["O", 0.8156, 0.877, 0.2414], ["O", 0.4271, 0.5492, 0.577], ["O", 0.6697, 0.6527, 0.3165], ["O", 0.5417, 0.2641, 0.9861], ["O", 0.3544, 0.9213, 0.7395], ["O", 0.9272, 0.8622, 0.474], ["Sc", 0.7732, 0.508, 0.3886], ["Sc", 0.4656, 0.3252, 0.3671], ["O", 0.8386, 0.3876, 0.9555], ["Sc", 0.5274, 0.6012, 0.4263], ["Sr", 0.4126, 0.5466, 0.1259], ["Sc", 0.9978, 0.9625, 0.8417], ["Sr", 0.3636, 0.7511, 0.8643], ["O", 0.9565, 0.3339, 0.7061], ["O", 0.5688, 0.2207, 0.2803], ["O", 0.767, 0.82, 0.6877], ["O", 0.3127, 0.2769, 0.2949]]}, "structure_after_r2scan": {"lattice_angstrom": [[11.408, 0.086, 0.221], [0.086, 11.606, -0.297], [0.221, -0.297, 11.058]], "sites_fractional": [["Sc", 0.2759, 0.0197, 0.853], ["Sc", 0.7795, 0.992, 0.6031], ["O", 0.1959, 0.7595, 0.4328], ["Sr", 0.6529, 0.0366, 0.3384], ["Sc", 0.3195, 0.3948, 0.6131], ["O", 0.7145, 0.2598, 0.7913], ["O", 0.8752, 0.6367, 0.4639], ["Sc", 0.1571, 0.6985, 0.2639], ["O", 0.8784, 0.0987, 0.2389], ["O", 0.0781, 0.2861, 0.332], ["Sc", 0.6888, 0.6078, 0.1407], ["O", 0.8867, 0.0639, 0.747], ["O", 0.8313, 0.6506, 0.0363], ["Sr", 0.7165, 0.7388, 0.8808], ["Sc", 0.1394, 0.3897, 0.9412], ["Sc", 0.9607, 0.9589, 0.326], ["Sr", 0.6093, 0.096, 0.8666], ["Sr", 0.3967, 0.1092, 0.6121], ["O", 0.1498, 0.0652, 0.735], ["O", 0.0355, 0.5274, 0.9129], ["Sc", 0.8741, 0.2239, 0.8477], ["O", 0.0679, 0.8631, 0.2145], ["O", 0.4632, 0.2968, 0.5413], ["O", 0.0601, 0.3833, 0.1091], ["O", 0.2189, 0.247, 0.5595], ["Sr", 0.6845, 0.2803, 0.5823], ["O", 0.0253, 0.828, 0.7306], ["O", 0.6477, 0.51, 0.5241], ["Sc", 0.9217, 0.2047, 0.3896], ["O", 0.4961, 0.4254, 0.8035], ["Sc", 0.202, 0.919, 0.1015], ["Sc", 0.9346, 0.5071, 0.0901], ["O", 0.2941, 0.0119, 0.449], ["Sc", 0.9623, 0.7709, 0.089], ["Sc", 0.6513, 0.3986, 0.8979], ["O", 0.3637, 0.9368, 0.0029], ["O", 0.8859, 0.889, 0.9703], ["O", 0.4293, 0.7453, 0.4622], ["O", 0.3858, 0.1492, 0.8407], ["Sc", 0.1196, 0.2331, 0.7146], ["Sc", 0.1936, 0.3839, 0.2263], ["O", 0.6107, 0.4811, 0.0589], ["O", 0.0458, 0.0782, 0.426], ["O", 0.2153, 0.4945, 0.5226], ["Sc", 0.5664, 0.545, 0.6965], ["Sr", 0.1278, 0.9326, 0.5649], ["O", 0.1173, 0.7639, 0.9787], ["O", 0.6132, 0.0508, 0.6474], ["O", 0.8019, 0.4785, 0.2108], ["Sr", 0.4172, 0.1384, 0.1404], ["Sc", 0.4927, 0.8711, 0.109], ["O", 0.6875, 0.8834, 0.4647], ["Sc", 0.2809, 0.6491, 0.5493], ["Sc", 0.3988, 0.3136, 0.8971], ["O", 0.2459, 0.3546, 0.7824], ["O", 0.007, 0.6381, 0.1905], ["Sc", 0.7989, 0.9958, 0.0867], ["O", 0.5408, 0.7006, 0.7681], ["O", 0.4754, 0.9464, 0.2697], ["Sc", 0.0817, 0.6804, 0.8172], ["O", 0.2117, 0.0706, 0.2004], ["O", 0.2292, 0.6682, 0.7243], ["O", 0.2915, 0.3733, 0.0407], ["O", 0.4894, 0.4838, 0.3053], ["O", 0.7211, 0.5222, 0.7877], ["O", 0.8427, 0.3576, 0.4391], ["O", 0.6273, 0.9794, 0.0607], ["Sc", 0.8949, 0.4775, 0.8043], ["Sr", 0.0182, 0.4546, 0.5238], ["Sc", 0.201, 0.1552, 0.3786], ["Sr", 0.0405, 0.1694, 0.0982], ["O", 0.5597, 0.7164, 0.0709], ["O", 0.799, 0.1174, 0.4827], ["O", 0.8302, 0.1391, 0.9996], ["Sr", 0.7101, 0.3006, 0.1374], ["O", 0.233, 0.5447, 0.2502], ["O", 0.3042, 0.7877, 0.1927], ["O", 0.0575, 0.2441, 0.895], ["O", 0.9576, 0.6059, 0.7033], ["O", 0.1237, 0.0041, 0.9676], ["Sc", 0.7905, 0.7752, 0.3775], ["Sc", 0.905, 0.7476, 0.6168], ["Sc", 0.3487, 0.8632, 0.3619], ["Sr", 0.5447, 0.8469, 0.6233], ["O", 0.8282, 0.8688, 0.2274], ["O", 0.4247, 0.5467, 0.5824], ["O", 0.6727, 0.6522, 0.3261], ["O", 0.5418, 0.2663, 0.9879], ["O", 0.3568, 0.9136, 0.7328], ["O", 0.9231, 0.871, 0.4792], ["Sc", 0.7784, 0.5111, 0.3942], ["Sc", 0.4651, 0.3276, 0.3653], ["O", 0.8362, 0.3889, 0.9528], ["Sc", 0.5276, 0.5977, 0.43], ["Sr", 0.4124, 0.5519, 0.1241], ["Sc", 0.9953, 0.9667, 0.8428], ["Sr", 0.3592, 0.7523, 0.8625], ["O", 0.9628, 0.3367, 0.7038], ["O", 0.5736, 0.2186, 0.2808], ["O", 0.7676, 0.829, 0.6904], ["O", 0.3188, 0.2732, 0.293]]}, "run_times": ["r²SCAN and HSE06 on the channel's crystal in our DFT code (4 atoms): 11 s on 16 vCPUs (Intel Xeon).", "melt and quench of the insulator on the channel with PET-MAD, 10 runs (285 atoms): 1,134 to 2,320 s each on 16 vCPUs (AMD EPYC).", "r²SCAN relaxation of the stack in our DFT code, 10 runs (375 atoms): 450 to 1,058 s each on 16 vCPUs (Intel Xeon).", "melt, quench and vibrations of the glass with PET-MAD, on its energy's gradient, 6 runs (101 atoms): 3,189 to 3,337 s each on 4 vCPUs (AMD EPYC).", "r²SCAN relaxation of the glass in our DFT code, 6 runs (101 atoms): 95 to 565 s each on 16 vCPUs (AMD EPYC, Intel Xeon).", "levels of the glass in our DFT code, once with HSE06 and twice with dielectric-dependent PBE0, 6 runs (101 atoms): 229 to 600 s each on 16 vCPUs (AMD EPYC, Intel Xeon)."]}